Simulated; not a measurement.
{"formula": "SrSiO3", "space_group": "C2/c", "property": "Seebeck coefficient against doping and temperature", "of": {"carriers": "holes"}, "method": {"name": "Boltzmann equation at a constant relaxation time, on r²SCAN's bands with spin–orbit coupling", "program": "The DFT code and BoltzTraP2 26.3.1", "known_error": "In our only tests with gaps over 1 eV in r²SCAN, on three oxides and TiCoSb, whose gaps reach 2.2 eV, it fell short of all 14 measured coefficients, typically by a third. Our checks add no k-points between the lines that a note describes, so a value can occasionally be off by several times what they show, above all where many bands cross near an edge, as in a supercell."}, "notes": ["Each mass is that of one parabolic band with as many holes and the same conductivity or Seebeck coefficient.", "The values without an axis are for grains of all orientations side by side. In so low a symmetry the axes are the conductivity's principal ones, which are found anew at each doping and temperature.", "While one sign of carrier conducts, the coefficient depends on how the relaxation time changes with energy, and not on its length. The second set of values has scattering in proportion to the density of states, which in doped crystals missed measurements by more, nearly always falling short, and sometimes had the wrong sign.", "The highest power factor is sought among the dopings of 10¹⁷ to 10²¹ per cm³ that give the coefficient the carriers' own sign, and leave the Fermi level within 0.5 eV of the gap.", "Doping only moves the Fermi level in the static crystal's bands, which is crude at 10²¹ per cm³. Phonon drag and polarons are left out, and whether the crystal can be so doped or so heated isn't calculated.", "The remaining notes are on the crystal's structure and ground state.", "The gap in r²SCAN is typically 20 to 30% too narrow, by our tests."], "caution": "Some of these results are doubtful; see the notes after them.", "values": {"net_doping_per_cm3": [1e+18, 1e+19, 1e+20, 1e+21], "seebeck_coefficient_microvolt_per_K": {"300 K": [768, 570, 371, 173], "600 K": [821, 623, 424, 226], "900 K": [851, 652, 454, 255]}, "seebeck_coefficient_with_scattering_by_density_of_states_microvolt_per_K": {"300 K": [749, 551, 354, 166], "600 K": [818, 619, 421, 224], "900 K": [852, 653, 455, 257]}, "seebeck_coefficient_by_axis_microvolt_per_K": {"best conducting": {"300 K": [773, 574, 376, 179], "600 K": [null, null, null, null], "900 K": [null, null, null, null]}, "second": {"300 K": [753, 555, 357, null], "600 K": [null, null, null, null], "900 K": [859, 660, 462, 265]}, "third": {"300 K": [757, 558, 360, 158], "600 K": [810, 611, 413, 214], "900 K": [853, 654, 456, 260]}}, "conductivity_over_relaxation_time_1e18_per_ohm_m_s": {"300 K": [0.0032, 0.032, 0.32, 2.8], "600 K": [null, null, null, null], "900 K": [null, null, null, null]}, "conductivity_over_relaxation_time_by_axis_1e18_per_ohm_m_s": {"best conducting": {"300 K": [0.0069, 0.069, 0.68, 6.2], "600 K": [null, null, null, null], "900 K": [null, null, null, null]}, "second": {"300 K": [0.0014, 0.014, 0.14, null], "600 K": [null, null, null, null], "900 K": [0.00068, 0.0068, 0.068, 0.64]}, "third": {"300 K": [0.0013, 0.013, 0.12, 1.1], "600 K": [0.00076, 0.0076, 0.076, 0.69], "900 K": [0.00058, 0.0058, 0.058, 0.55]}}, "fermi_level_below_the_valence_band_top_eV": {"300 K": [-0.18, -0.12, -0.06, 0.01], "600 K": [-0.41, -0.29, -0.17, -0.04], "900 K": [-0.65, -0.47, -0.29, -0.11]}, "conductivity_mass_in_electron_masses": {"300 K": [8.8, 8.8, 8.9, 9.9], "600 K": [null, null, null, null], "900 K": [null, null, null, null]}, "seebeck_mass_in_electron_masses": {"300 K": [8.4, 8.4, 8.3, 7.6], "600 K": [6.3, 6.3, 6.3, 6.0], "900 K": [5.3, 5.3, 5.3, 5.1]}, "highest_power_factor_over_relaxation_time_1e10_W_per_m_K2_s": {"300 K": 8.6, "600 K": null, "900 K": null}, "doping_at_that_power_factor_per_cm3": {"300 K": 8e+20, "600 K": null, "900 K": null}, "seebeck_coefficient_at_that_power_factor_microvolt_per_K": {"300 K": 190, "600 K": null, "900 K": null}, "gap_of_these_bands_eV": 5.33}, "structure": {"cell": {"a": 12.346, "b": 7.152, "c": 10.892, "beta": 111.61}, "sites": [["Sr", "4c", 0.25, 0.25, 0], ["Sr", "8f", 0.0869, 0.2404, 0.4991], ["Si", "4e", 0, 0.8316, 0.25], ["Si", "8f", 0.1239, 0.4579, 0.2463], ["O", "4e", 0, 0.3686, 0.25], ["O", "8f", 0.0472, 0.0654, 0.8892], ["O", "8f", 0.1067, 0.3105, 0.7482], ["O", "8f", 0.127, 0.4079, 0.105], ["O", "8f", 0.2224, 0.4059, 0.3846]], "relaxed_in": "r²SCAN", "starting_structure": "a measured one from the Crystallography Open Database"}, "ground_state": {"method": "r²SCAN", "program": "dft", "energy_above_hull_meV_per_atom": 0, "magnetic_order": "none"}, "notes_on_the_results": {"notes": ["The holes are so heavy that they may hop rather than move in bands, which the calculation assumes.", "The bands have a gap of 5.33 eV, against a gap of 5.33 eV without spin–orbit coupling.", "Within 0.3 eV of their top, the valence bands have maxima at a point near k = (0.07, 0, 0.31) (one valley), at the zone-boundary point k = (1, 0, 0) (one valley, 0.15 eV lower), at a point near k = (0.73, 0.07, −0.08) (2 valleys, 0.19 eV lower), at a point near k = (0.27, 0.33, −0.28) (4 valleys, 0.20 eV lower) and further off at other points. Here k is in the reciprocal axes of the conventional cell. Valleys with a barrier of under 15 meV between them count as one. Where two bands cross, the interpolation can make the crossing look like a valley.", "The sums count the calculated bands' states within 1.2 eV of the band edges, with BoltzTraP2's limit on the Fermi function's argument (fd._FD_XMAX) set to 60. For the second set, our script finds the mean squared velocity at each energy in bins of 0.005 meV, on up to eight randomly shifted k-meshes.", "BoltzTraP2 interpolated the bands from 334 k-points that symmetry leaves distinct, and misses further points near the edges by about 1 meV. The crystal's lattice planes lie up to 10.1 Å apart, so each k-point near a band edge was put on a line of 12 across the zone, at right angles to those planes. As a check, the sums were repeated with lines of half as many, and with a Fourier series that is smoother from one line to the next, each time with other random shifts. That changes the given tables of Seebeck coefficients and conductivities by 5% or less, with a coefficient's size taken as at least 86 μV/K and at most 500. Any that it changes by over 5%, or doesn't give, is null, as is an axis's coefficient wherever its conductivity is. So is any mass or power factor that rests on one, or itself changes by over 10%, or whose best doping isn't settled."]}, "run_times": {"this_property": ["r²SCAN+SOC single point with band energies, 5 runs (30 atoms, 24 k-points): from 32 s (bands at 30 k-points) to 4.5 min (bands at 110 k-points) on 16 vCPUs, summing to 9.6 min.", "BoltzTraP2, band interpolation and Boltzmann transport, 3 runs (30 atoms, 21 bands): from 23 s (334 irreducible k-points) to 26 s (229 irreducible k-points) on 4 vCPUs (AMD EPYC), summing to 73 s.", "BoltzTraP2, band interpolation and search for valleys (30 atoms, 21 bands, 120 irreducible k-points): 2 s on 4 vCPUs (AMD EPYC).", "Together these used 2.7 vCPU-hours."]}}